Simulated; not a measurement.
{"formula": "Ca2Cu15Ag2", "space_group": "R-3m", "property": "optical response and colour of a metal", "method": {"name": "r²SCAN", "program": "dft", "known_error": "In our tests on 21 metals, its reflectance near 633 nm missed the measured one by 4 percentage points in the median, but by 19 to 28 in copper, TiN and AuAl₂, and in an earlier test by 38 in VN."}, "notes": ["The spectrum is that of independent particles, without local fields or spin–orbit coupling. The free electrons' damping isn't calculated, but taken as 0.1 eV. The transitions between bands are smeared by 0.1 eV, and their lifetimes, which would smooth peaks and dips, are left out.", "A reflectance is a flat surface's at normal incidence, and the colour is that of its mirror reflection in daylight. They and ε are means over polarisations. The film is free-standing and has that mean ε, and the sunlight is AM1.5G. The sphere is far smaller than the wavelength, and a value for a range is a mean over photon energy.", "r²SCAN puts the filled d bands of Cu too high, so any transitions from them begin too low, in a true metal by some tenths of an eV.", "The lowest plasmon is taken as the first energy at which ε₁ rises through zero with an ε₂ under 2, or under 5 if that zero is sharp. The strongest peak of energy loss can lie far higher."], "values": {"unscreened_plasma_energy_of_free_electrons_eV": 5.72, "least_unscreened_plasma_energy_over_polarisations_eV": 5.3, "polarisation_of_plasmon_and_onset": "along c", "lowest_plasmon_eV": 7.79, "interband_onset_eV": null, "reflectance_percent": {"450 nm": 56, "550 nm": 60, "633 nm": 73, "650 nm": 75}, "permittivity_at_633_nm": {"ε1": -11, "ε2": 8.0}, "interband_ε2": {"0.5 eV": 64, "0.75 eV": 34, "1 eV": 35, "1.25 eV": 24, "1.5 eV": 11, "2 eV": 7.7, "3 eV": 8.3, "5 eV": 4.3}, "plasmonic_quality_−ε1/ε2_at_633_nm": 1.3, "colour_CIELAB": {"L*": 83, "a*": 6, "b*": 5, "C*": 8}, "sunlight_absorbed_by_an_opaque_piece_percent": 24, "daylight_through_a_10_nm_film_percent": 39, "width_of_hyperbolic_range_eV": 0.0, "absorption_of_a_small_sphere_in_water_um2_per_um3": {"400 to 700 nm": 24, "700 to 1350 nm": 2.3}, "mean_interband_ε2_from_800_to_2500_nm": 30}, "structure": {"cell": {"a": 8.646, "c": 12.411}, "sites": [["Ca", "6c", 0, 0, 0.347], ["Cu", "9d", 0.5, 0, 0.5], ["Cu", "18f", 0.3009, 0, 0], ["Cu", "18h", 0.1656, 0.8344, 0.489], ["Ag", "6c", 0, 0, 0.1051]], "relaxed_in": "r²SCAN", "starting_structure": "a calculated one from the Alexandria database"}, "ground_state": {"method": "r²SCAN", "program": "dft", "energy_above_hull_meV_per_atom": 33, "magnetic_order": "none"}, "notes_on_the_results": {"notes": ["The free electrons' plasma energy is 5.72 eV (5.3 across c and 6.5 along c). The plasmon is given for light polarised along c, where the crystal conducts best. With the transitions between bands, the lowest plasmon lies at 7.79 eV, where that polarisation's ε₁ rises through zero and ε₂, with the free electrons' part, is 1.7. By axis, the lowest plasmons are: 7.77 eV across c and 7.79 eV along c.", "Up to 8 eV, the mean ε₂ of the transitions between bands has a local peak of 9.9 at 2.7 eV. For light polarised along c, the ε₂ of the transitions between bands is already over 1 at 0.3 eV, the lowest energy that is looked at, so no onset is given. A clear window, in which it stays under 1 just above the plasmon, is looked for only where the plasmon lies under 5 eV.", "At 633 nm, depending on the polarisation, it reflects 72% across c and 75% along c, a contrast of 3 points.", "The absorption of a small sphere of it in water has no strong, clear peak between 0.5 and 5 eV, but rises to 118 μm² per μm³ by 5 eV. The sphere's plasmon needs ε₁ near −3.5 and a small ε₂."]}, "run_times": {"this_property": ["r²SCAN single point with independent-particle optics (19 atoms, 256 k-points, 266 bands, k·p interpolation between the k-points): 11 min on 4 vCPUs (Intel Xeon)."]}}